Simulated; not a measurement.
{"film": "amorphous In–Ga–Zn oxide (In:Ga:Zn = 1:1:2)", "defect": "an oxygen vacancy", "method": "Plane-wave PAW DFT in VASP 6.6.1, with the potentials In_d, Ga_d_GW, Zn, O and H, at 450 eV, in a periodic amorphous cell of about 72 metal atoms, made self-consistent at the one k-point (¼, ¼, ¼). Each run begins with a rough one in PBEsol, which in a charged cell gives a BRMIX warning, as it starts from neutral atoms. Every run is a single point at a structure that r²SCAN relaxed in our DFT code, in a cell that a learned potential had quenched. A defect's structure is a minimum from a search about one site. It needn't be the lowest there, nor its charge the stable one. The cell has one defect for about 100 O, and a uniform background cancels any charge. Its O are matched to the perfect film's by the least movement, which also names any vacant site, and a distance from the defect is from the nearest of that site and its H. r²SCAN and LAK are meta-GGAs, and HSE06 is a screened hybrid. A shift is a core electron's binding energy, as XPS sees it, less its element's mean in the perfect cell. An initial-state shift has no hole, and is that of the depth of r²SCAN's 1s level, for the metals too. A shift with the hole comes from the cost in total energy of taking an electron from one atom's O 1s, In 3d, Ga 2p or Zn 2p shell and out of the cell, while the valence electrons relax, without spin, and the atoms and the other core electrons are held. That cost less the 1s level's depth is set against its mean over eight O, or two atoms of that metal, drawn at random from the perfect cell, and the difference is added to the initial-state shift. A defect's cell is aligned with the perfect one on the levels of the half of the atoms that lie furthest from the defect. The atoms described are any hydroxyl's O, the nearest metal to any H on metal and, where electrons are trapped, the nearby metal or pair of metals whose spheres gain most s electrons in r²SCAN. Beside an H, those must also match the metals that hold the electrons in our DFT code. If that leaves no O or no metal, the most changed one is added, which is that within 4 Å whose 1s level the defect moves most, up or down. In, Ga and Zn count as bonded to O within 2.65, 2.35 and 2.5 Å, and to H within 2.45, 2.2 and 2.25, and H to O within 1.3.", "film's_making": "The film is modelled by 8 cubic, periodic and stoichiometric cells of 162 atoms, with no surface and no hydrogen of their own. A learned potential cooled each from a melt, at 30 K/ps from 1,900 to 700 K, at no pressure. Most compositions were cooled more slowly, but those like this one then tend to crystallise. r²SCAN relaxed the cells to zero pressure, though a cube keeps a shear stress of about 1 GPa, and aged them: it put a vacancy (neutral, and +2) or a proton at each O, or a hydride beside each metal atom, relaxed, undid that and relaxed again, and kept any form that was over 0.04 eV lower with no O–O or metal–metal bond. A wider search can still find lower ones. A sputtered or ALD film isn't made so, and its structure may differ.", "known_errors": "An initial-state shift can have the wrong sign beside a defect: in our first 450 or so defects, r²SCAN's hole added 0.4 to 1.0 eV at a hydroxyl, and took 0.3 to 1.0 eV from a metal with trapped electrons, 0.2 ± 0.1 from a hydride's metal and 0.1 ± 0.2 from an O beside a vacancy. Beside a charged defect that was alone, with no free carriers, the shifts would be roughly 0.2 eV higher for each positive charge and lower for each negative one, which can be 100% of them, and that isn't added. The few drawn atoms leave the zero of the shifts with a hole unsure by about 0.04 eV, or 8% of a shift of 0.5 eV. In five defects' cells, a cutoff of 600 eV or four k-points moved r²SCAN's shifts by at most 0.01 eV, or 2% of their mean size. Between gases, such shifts were within about 5% of those of PySCF with all electrons, though each metal had only two or three gases. No larger cell was tried, and no second code has repeated a film.", "lab_check": "Against hydroxyls' measured O 1s shifts in eight crystalline hydroxides and oxyhydroxides, r²SCAN's were 14% (0.16 eV) off on average, mostly too small, which passes our bar of 25%. LAK's and HSE06's were 12% off. In amorphous InGaZnO₄, ZnGa₂O₄ and ZnAl₂O₄, seven separations of O 1s from a metal's line, less the same in that metal's own oxide, were 92% (0.23 eV) off in r²SCAN, which misses that bar, though the sources themselves scatter by 0.1 to 0.3 eV. The shifts of metal–metal bonds in GaSe and InSe had the right sign and were 33% too small, but are too few for a test. No shift at a vacancy or a hydride was checked.", "series": "XPS shifts: oxygen vacancies in amorphous In–Ga–Zn oxide (In:Ga:Zn = 1:1:2)", "cell": {"name": "cell 6, site 116", "atoms_with_no_defect": "In18 Ga18 Zn36 O90", "side_Å": 12.8, "film's_density_g/cm³": 5.67}, "charge": "0", "metals_about_the_vacant_site_in_the_perfect_film": "InZn3", "atoms_within_4_Å_of_the_defect_or_described_below,_by_their_numbers_in_this_cell,_xyz_in_Å": "the vacant site: 0.00 0.00 0.00; In 6: -1.09 -1.10 -0.50; Zn 38: 0.94 -1.07 1.04; Zn 65: 0.78 1.74 -1.22; Zn 62: -1.09 1.23 1.80; O 82: -0.20 2.44 0.45; O 118: -2.09 0.54 -1.40; O 115: 2.43 0.15 1.32; O 86: 0.06 0.06 2.77; O 127: 0.65 0.65 -2.95; O 153: -0.27 -2.21 -2.14; O 142: -3.12 -1.25 0.80; O 154: 1.31 -2.83 1.59; Ga 24: 1.86 0.72 2.97; Zn 67: -3.08 1.83 -0.22; O 135: 2.71 2.12 -1.20; Zn 47: 0.94 -1.19 -3.34; O 91: -2.95 1.54 1.68; In 15: -1.37 1.19 -3.28; Zn 55: 3.68 0.93 0.15; O 133: -0.41 3.04 -2.28", "atoms": [{"line": "O 1s of atom 82", "is": "the most changed O within 4 Å", "neighbours_(and_how_many_O_each_metal_has)": "Zn at 1.92 Å (4 O), Zn at 2.01 Å (3 O), Zn at 2.07 Å (4 O), Zn at 2.13 Å (4 O)", "from_the_defect_Å": 2.49, "in_the_perfect_film": "Zn at 1.86 Å (4 O), Zn at 1.99 Å (4 O), Zn at 2.01 Å (4 O), Zn at 2.18 Å (5 O)", "moved_from_there_Å": 0.21, "initial-state_shift_in_r²SCAN_eV": 0.66, "of_which_the_change_from_the_perfect_film_eV": 0.67, "shift_with_the_hole_eV": {"r²SCAN": 0.46, "LAK": 0.47, "HSE06": 0.46}}, {"line": "In 3d of atom 6", "is": "a metal with a share of the trapped electrons", "neighbours": "O at 2.11, 2.15, 2.42 and 2.63 Å; nearest metal Zn at 2.56 Å", "from_the_defect_Å": 1.63, "in_the_perfect_film": "O at 2.07, 2.08, 2.12, 2.12 and 2.26 Å; nearest metal Zn at 2.91 Å", "moved_from_there_Å": 0.48, "s_electrons_gained_in_r²SCAN": 0.2, "initial-state_shift_in_r²SCAN_eV": 0.42, "of_which_the_change_from_the_perfect_film_eV": 0.42, "shift_with_the_hole_eV": {"r²SCAN": -0.09, "LAK": -0.1, "HSE06": -0.12}}], "other_atoms_within_4_Å": {"columns": "the atom (and its neighbours), its distance from the defect in Å, its initial-state shift in r²SCAN, and the change in that from the perfect film, in eV", "rows": ["Zn 38 (3 O, was 4 O) 1.76 0.52 0.74", "Zn 65 (4 O, was 5 O) 2.27 0.73 0.66", "Zn 62 (3 O, was 4 O) 2.43 0.98 0.88", "O 118 (In2Zn2) 2.57 -0.10 0.09", "O 115 (GaZn2) 2.77 -0.16 0.19", "O 86 (InGaZn2) 2.77 0.49 0.35", "O 127 (InZn3) 3.09 0.34 0.29", "O 153 (In2Zn2) 3.09 -0.15 0.01", "O 142 (In2GaZn, was In2Ga) 3.46 0.03 0.11", "O 154 (InZn2) 3.50 -0.75 -0.11", "Ga 24 (4 O) 3.58 -0.04 0.17", "Zn 67 (4 O) 3.59 0.34 0.10", "O 135 (In2Zn2) 3.64 0.58 0.07", "Zn 47 (4 O) 3.67 -0.17 0.03", "O 91 (InZn3) 3.73 0.22 0.19", "In 15 (6 O) 3.75 0.17 0.14", "Zn 55 (4 O) 3.80 0.08 0.14", "O 133 (InGaZn2) 3.82 0.36 0.19"]}, "initial-state_shifts_in_r²SCAN_of_the_cell's_89_O": {"mean_change_from_the_perfect_film_of_the_11_within_4_Å_eV": 0.19, "greatest_eV": {"here": 1.36, "at_the_same_sites_in_the_perfect_film": 1.36}, "number_over_+0.8_eV": {"here": 3, "at_the_same_sites_in_the_perfect_film": 3}}, "mean_seconds_for_one_hole_on_16_vCPUs,_with_the_last_two_starting_from_r²SCAN's_orbitals": {"the start in PBEsol": 220, "r²SCAN": 366, "LAK": 534, "HSE06": 2912}, "run_times": ["r²SCAN ground state, with core levels and field gradients, in VASP, 2 runs (161 to 162 atoms): 560 to 575 s each on 16 vCPUs (AMD EPYC, Intel Xeon).", "single points with a core hole in r²SCAN, then LAK, then HSE06, in VASP, 2 runs (161 atoms): 3,473 to 4,595 s each on 16 vCPUs (AMD EPYC).", "LAK ground state, with core levels and field gradients, in VASP (161 atoms): 548 s on 16 vCPUs (Intel Xeon).", "HSE06 ground state, with core levels and field gradients, in VASP (161 atoms): 3,118 s on 16 vCPUs (Intel Xeon)."]}